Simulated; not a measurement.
{"reaction": "[RuOF₄(H₂O)] + 2 H⁺ + 2 e⁻ ⇌ [RuF₄(H₂O)₂]", "what": "Reduction of Ru(VI) with 4 × fluoride, at a net charge of 0, to Ru(IV), with a proton for each electron", "ligand": {"name": "fluoride", "as_a_neutral_molecule": "HF", "SMILES_without_its_movable_protons,_and_with_its_donors_numbered": "[F-:1]"}, "about": "An equilibrium in water at 25 °C and infinite dilution, of the sort that decides what wet etches, cleans and polishes dissolve and keep in solution. A complex here has one central atom, and is given in its lowest form found, with whatever number of bound waters that has. Ions and ligands are crossed to fill series, so many of these species would really precipitate, polymerise or react further, or form too slowly to be seen, and none of that is considered.", "series": ["Reduction of M(VI) with 4 × fluoride, at a net charge of 0, to M(IV), with a proton for each electron", "Reduction of Ru(VI) with 4 × L, at a net charge of 0, to Ru(IV), with a proton for each electron", "Reduction of Ru(VI) with n × fluoride, at a net charge of 0, to Ru(IV), with a proton for each electron", "Reduction of Ru(VI) with 4 × fluoride, at a net charge of q, to Ru(IV), with a proton for each electron"], "method": {"solvent": "There are two models of the water, both inside a continuum. The fuller one gives each solute 12 explicit outer waters, beyond any that are bound to its centre. The other has no outer waters. The continuum has no hydrogen bonds, and hydrates small or highly charged ions too weakly, so without outer waters a reaction that neutralises charge is often too favourable by many powers of ten.", "structures": "The learned potential OrbMol-v2, with a cheap continuum and corrections from DFT, searched the number of bound waters, the donors, the protons' places, the shape and the conformation. The lowest forms were then relaxed in B3LYP-D4 by PySCF, in C-PCM water with SMD's radii, with def2-SVP on H to F, def2-TZVP on heavier atoms (less the main groups' f functions), and diffuse functions on N, chalcogens and halogens. They were ranked by their free energy in ωB97M-V, the main method, less 8 kJ/mol for each bound water, which is our estimate of its gain from outer waters. The lowest was given outer waters, as were any close second and any likely form with one or two more bound waters, which may last only among outer ones. The lowest of those was then taken, by that method and the potential's vibrations, or by DFT's own where those were in doubt. It's used in every method. The model with no outer waters uses the form from which that cluster was begun, which needn't be its own lowest. Except under its clusters, a species is described below as it is with no outer waters.", "outer_waters": "The learned potential searched about 250 arrangements of the outer waters on that form, and B3LYP-D4 relaxed the whole of the likeliest cluster in which the solute keeps its protons and ligands. Its vibrations are from one-sided differences of DFT's forces, less the potential's estimate of their anharmonic error. A solute X has the chemical potential of X(H₂O)₁₂, less that of (H₂O)₁₂ at a twelfth of the liquid's concentration. One minimum so stands for the liquid's many arrangements. Bound waters may come off as it relaxes, which leaves more than 12 outer ones, and those further ones are subtracted at water's own chemical potential. The solute's conformation isn't searched again among the waters, so it may keep an inner hydrogen bond that they would really open. A free ligand, or an ion with only water's ligands, usually has the mean of two or three independent searches. Any CCSD(T) value with outer waters is ωB97M-V's, plus what CCSD(T) changes in the reaction without them, in which each proton is for this counted as H₃O⁺ less H₂O. There is none if a species has another form among the waters.", "free_energies": "All methods share the terms for nuclear motion: a rigid rotor with B3LYP-D4's unscaled harmonic vibrations, from differences of its forces, with Grimme's free-rotor entropy for modes under about 100 cm⁻¹. Small imaginary wavenumbers, which waters' nearly free turns often give, count as real. The terms include the spin's multiplicity and the symmetry number, which for a complex and its clusters is that of its donors on the nearest ideal polyhedron, halved if it's chiral and its ligand isn't. A linear complex has the whole molecule's, if that is larger. Other forms, conformers and orbital degeneracy aren't counted. Solutes are at 1 mol/L, and water is the pure liquid.", "stand_ins": "So it searched again, with a closed-shell element standing in for the centre, for the outer waters of [RuOF₄(H₂O)]. DFT relaxed both results with the real element, and the second was taken if it was clearly lower or a new form.", "energies": "Final energies are single points by PySCF, in the def2-TZVPD basis with density fitting, in SMD's continuum of water at 25 °C, with SMD18's radii for Br and I and at least 2 Å for each metal. Elements past Kr have def2's scalar-relativistic core potentials, and there is no other relativity, no spin–orbit coupling and no counterpoise correction. The second continuum is C-PCM, with 1.2 times the van der Waals radii (1.32 Å for H, and at least 2.4 Å for metals) and no surface tensions. The values in a vacuum are on the same structures. There most ions with two or more negative charges don't bind their last electrons, which only the basis holds in. Open shells are unrestricted. Several fillings of the centre's open shell were tried where its levels lie close.", "water": "With outer waters, a water molecule's chemical potential is the step from (H₂O)₁₂ to (H₂O)₁₃, by the means of about 16 searches of each. Without them, it's that of one molecule in the continuum, at 55.34 mol/L.", "electrons": "The electron is at the standard hydrogen electrode, with H₂ gas at 1 bar calculated in the same method.", "properties": "Charges, spins and Wiberg's bond orders are of ωB97M-V's orbitals in SMD, in intrinsic atomic orbitals that are built on the free atoms' Hartree–Fock orbitals. The frontier levels are that calculation's too, where the lowest empty one is often a diffuse state, and the dipole is about the centre of mass.", "tests": "Of 464 species that were searched again with twice the starts, 13 came out over 14 kJ/mol lower with outer waters, which is 2.5 powers of ten in a constant, and 13 as much higher. The largest fall was 25 kJ/mol. Of 925 searches of outer waters on ions that had several, 1 ended over 25 kJ/mol above their middle one, or the lower of two. Such a stray is left out, but wouldn't be noticed in a complex with a ligand, which nearly always has only one. In 189 reactions with no outer waters, ωB97M-V/def2-QZVPPD was 2.9 kJ/mol from the main method on average (4.2% of their free energies' mean size). In 189 reactions with no outer waters, ωB97M-V by Psi4 was 0.9 kJ/mol from the main method on average (1.3% of their free energies' mean size).", "runs": "The runs below include those on rival forms, whose warnings needn't apply to the forms that are used."}, "doubts": ["Some of these results are doubtful; see the notes after them."], "results": [{"model": "with 12 outer waters", "equation": "[RuOF₄(H₂O)] + 2 H⁺ + 2 e⁻ ⇌ [RuF₄(H₂O)₂]", "known_error": "Against 76 potentials that were measured, or follow from measured constants, ωB97M-V's values with 12 outer waters were 0.20 V off on average (34% of their mean size), with a mean error of +0.12. The other methods' average misses were: PBE0-D3(BJ) 0.19, r²SCAN-D4 0.31, CCSD(T) 0.08 (on 12). Between like-charged cases that differ only in the ion or the ligand, the 104 changes were off by 35% of their measured mean size, and 96% of the 83 of 0.2 V or more had the right sign. Within one oxidation state, the 46 changes were off by 14% of their measured mean size, and 100% of the 35 of 0.2 V or more had the right sign. The check of ωB97M-V, whose marks were 0.3 V, 50% and 85%, was passed. For the 4 with this case's charges, the mean error was +0.08. Too few have this ion or this ligand to give an error for those.", "scatter": "Independent searches of one solute's outer waters scatter by about 6 kJ/mol, which here is a standard deviation of about 0.04 in the value.", "standard potential against the hydrogen electrode, in V": {"ωB97M-V": 2.19, "PBE0-D3(BJ)": 1.92, "r²SCAN-D4": 1.46}, "agreement": "The 3 methods agree in sign, and span 0.73, or 33% of ωB97M-V's value. They share the structures and the model of the water, whose errors aren't in that spread."}, {"model": "with no outer waters", "equation": "[RuOF₄(H₂O)] + 2 H⁺ + 2 e⁻ ⇌ [RuF₄(H₂O)₂]", "known_error": "Against 76 potentials that were measured, or follow from measured constants, ωB97M-V's values with no outer waters were 0.47 V off on average (83% of their mean size), with a mean error of +0.43. The other methods' average misses were: PBE0-D3(BJ) 0.36, r²SCAN-D4 0.27, LC-ωPBE-D3(BJ) 0.44, CCSD(T) 0.29 (on 12). Between like-charged cases that differ only in the ion or the ligand, the 104 changes were off by 29% of their measured mean size, and 99% of the 83 of 0.2 V or more had the right sign. Within one oxidation state, the 46 changes were off by 18% of their measured mean size, and 100% of the 35 of 0.2 V or more had the right sign. The check of ωB97M-V, whose marks were 0.3 V, 50% and 85%, was missed. For the 4 with this case's charges, the mean error was +0.25. Too few have this ion or this ligand to give an error for those.", "standard potential against the hydrogen electrode, in V": {"ωB97M-V": 2.03, "PBE0-D3(BJ)": 1.8, "r²SCAN-D4": 1.34, "LC-ωPBE-D3(BJ)": 2.02}, "agreement": "The 4 methods agree in sign, and span 0.69, or 34% of ωB97M-V's value. They share the structures and the model of the water, whose errors aren't in that spread.", "in_another_continuum": {"ωB97M-V in C-PCM": 1.97}}], "change_per_unit_of_pH_V": -0.059, "free_energy's_parts_kJ_per_mol, with H₂ as the reductant": {"ωB97M-V energy in a vacuum": -327.0, "ωB97M-V SMD solvation": -125.0, "B3LYP-D4 nuclear motion, with spin and symmetry": 60.0, "total with no outer waters": -392.1, "ωB97M-V change to the model with outer waters": -31.3, "total with 12 outer waters": -423.4}, "species": [{"species": "[RuOF₄(H₂O)]", "spin": "triplet", "spins_tried": ["triplet", "singlet"], "ωB97M-V_⟨S²⟩": 2.03, "coordination_number": 6, "shape": "octahedral", "opposite_each_other": ["F and F", "F and F", "H₂O and O"], "bonds_to_the_centre": [{"donor": "F", "B3LYP-D4_lengths_Å": [1.848, 1.849, 1.891, 1.892], "ωB97M-V_bond_orders": [0.62, 0.62, 0.56, 0.56]}, {"donor": "O", "B3LYP-D4_lengths_Å": [1.667], "ωB97M-V_bond_orders": [1.82]}, {"donor": "H₂O", "B3LYP-D4_lengths_Å": [2.212], "ωB97M-V_bond_orders": [0.2]}], "ωB97M-V_charges_e": {"Ru": 2.12, "F, on average": -0.51, "H₂O": 0.16, "O": -0.24}, "ωB97M-V_spin_on_the_centre": 1.42, "most_positive_proton": {"on": "O", "ωB97M-V_charge_e": 0.448, "B3LYP-D4_bond_length_Å": 0.974}, "ωB97M-V_levels_eV": {"highest filled": -11.826, "lowest empty": -3.847}, "ωB97M-V_dipole_D": 4.62, "ωB97M-V_SMD_solvation_energy_kJ_per_mol": -56.0, "B3LYP-D4_zero_point_energy_kJ_per_mol": 96.5, "symmetry_number": 4, "searched": {"relaxations by the learned potential": 352, "constitutions ranked by DFT": 14, "forms that DFT began to relax": 16}, "other_forms": [{"form": "[RuOF₄(H₂O)]", "spin": "singlet", "shape": "octahedral", "donors": {"F": 4, "O": 1, "H₂O": 1}, "free_energy_above_it_with_no_outer_waters_kJ_per_mol": {"ωB97M-V": -11.6, "PBE0-D3(BJ)": 7.6, "r²SCAN-D4": 17.4, "LC-ωPBE-D3(BJ)": 1.5}}, {"form": "[RuOF₄]", "spin": "singlet", "shape": "square pyramidal", "donors": {"F": 4, "O": 1}, "free_energy_above_it_with_no_outer_waters_kJ_per_mol": {"ωB97M-V": -0.6, "PBE0-D3(BJ)": 12.2, "r²SCAN-D4": 33.7, "LC-ωPBE-D3(BJ)": 7.2}}], "B3LYP-D4_harmonic_wavenumbers_cm⁻¹": "48i 149 160 199 226 238 247 275 282 313 330 503 546 601 622 635 698 981 1583 3712 3786", "B3LYP-D4_atoms_Å": "Ru 0.000 0.000 0.000; F -0.573 1.382 -1.158; F 0.059 -1.160 -1.438; F 0.627 1.272 1.185; F 0.769 -1.348 1.081; O 2.047 0.349 -0.764; O -1.537 -0.270 0.585; H 2.417 1.233 -0.591; H 2.183 0.179 -1.713", "forms_compared_with_outer_waters": {"about": "Each is from its own search, and as DFT left it. Their free energies are by ωB97M-V and the learned potential's vibrations, and are unsure by about 10 kJ/mol. ", "forms": [{"form": "[RuOF₄(H₂O)]", "spin": "triplet", "shape": "octahedral", "donors": {"F": 4, "H₂O": 1, "O": 1}, "free_energy_kJ_per_mol": 0}, {"form": "[RuOF₄(H₂O)]", "spin": "singlet", "shape": "octahedral", "donors": {"F": 4, "O": 1, "H₂O": 1}, "free_energy_kJ_per_mol": 8}]}, "its_clusters_with_outer_waters": [{"hydrogen_bonds_given_to_the_outer_waters": 2, "hydrogen_bonds_taken_from_them": 2, "ωB97M-V_charge_on_them_e": 0.31, "B3LYP-D4_bonds_to_the_centre_Å": {"F": [1.881, 1.884, 1.893, 1.914], "O": [1.693], "H₂O": [1.989]}, "ωB97M-V_chemical_potential_less_that_with_no_outer_waters_kJ_per_mol": -2.0}], "the_first_cluster's_B3LYP-D4_atoms_Å": "Ru 0.000 0.000 0.000; F -1.397 1.024 0.762; F -0.334 0.803 -1.705; F 0.474 -0.634 1.710; F 1.548 -0.810 -0.699; O 1.126 1.596 0.376; O -1.054 -1.275 -0.361; H 0.982 2.229 1.249; H 1.702 2.074 -0.354; O 3.825 4.943 2.711; H 2.980 5.288 2.340; H 3.621 4.003 2.944; O 3.850 0.659 1.506; H 4.071 -0.281 1.595; H 2.954 0.676 1.125; O 1.952 5.417 -1.117; H 2.195 4.470 -1.262; H 2.751 5.919 -1.338; O 5.019 2.292 -0.464; H 5.267 3.150 -0.039; H 4.758 1.698 0.272; O 4.431 5.498 5.339; H 4.234 5.419 4.372; H 5.310 5.903 5.387; O 3.187 2.416 3.533; H 3.605 2.398 4.429; H 3.564 1.694 2.985; O 5.569 4.754 0.622; H 4.966 4.853 1.403; H 6.464 4.861 0.977; O 1.402 5.554 1.521; H 0.818 6.305 1.708; H 1.573 5.566 0.540; O 4.277 2.826 6.008; H 5.166 2.466 6.149; H 4.413 3.792 5.840; O 0.839 3.026 2.357; H 1.632 2.816 2.913; H 0.968 3.966 2.067; O 2.546 2.756 -1.352; H 2.378 2.288 -2.208; H 3.498 2.581 -1.096; O 1.723 1.360 -3.543; H 0.962 1.011 -3.041; H 2.260 0.581 -3.755"}, {"species": "[RuF₄(H₂O)₂]", "spin": "triplet", "spins_tried": ["triplet", "singlet"], "ωB97M-V_⟨S²⟩": 2.008, "coordination_number": 6, "shape": "octahedral", "opposite_each_other": ["F and F", "F and H₂O", "F and H₂O"], "bonds_to_the_centre": [{"donor": "F", "B3LYP-D4_lengths_Å": [1.881, 1.881, 1.918, 1.919], "ωB97M-V_bond_orders": [0.61, 0.61, 0.54, 0.54]}, {"donor": "H₂O", "B3LYP-D4_lengths_Å": [2.067, 2.069], "ωB97M-V_bond_orders": [0.34, 0.34]}], "ωB97M-V_charges_e": {"Ru": 1.89, "F, on average": -0.59, "H₂O, on average": 0.23}, "ωB97M-V_spin_on_the_centre": 1.67, "most_positive_proton": {"on": "O", "ωB97M-V_charge_e": 0.456, "B3LYP-D4_bond_length_Å": 0.975}, "ωB97M-V_levels_eV": {"highest filled": -10.482, "lowest empty": -1.726}, "ωB97M-V_dipole_D": 13.46, "ωB97M-V_SMD_solvation_energy_kJ_per_mol": -181.0, "B3LYP-D4_zero_point_energy_kJ_per_mol": 156.3, "symmetry_number": 2, "searched": {"relaxations by the learned potential": 352, "constitutions ranked by DFT": 16, "forms that DFT began to relax": 17}, "B3LYP-D4_harmonic_wavenumbers_cm⁻¹": "139 166 174 175 190 199 208 220 232 245 257 418 419 537 544 553 556 589 600 795 810 1586 1593 3694 3696 3769 3772", "B3LYP-D4_atoms_Å": "Ru 0.000 0.000 0.000; F 0.257 0.610 1.761; F -0.288 -0.524 -1.783; F -0.863 -1.588 0.645; F 1.697 -0.894 0.022; O -1.837 0.951 -0.046; O 0.952 1.709 -0.667; H -2.520 0.590 0.549; H -1.829 1.918 0.079; H 0.415 2.349 -1.170; H 1.780 1.574 -1.165", "its_clusters_with_outer_waters": [{"hydrogen_bonds_given_to_the_outer_waters": 4, "hydrogen_bonds_taken_from_them": 4, "ωB97M-V_charge_on_them_e": 0.33, "B3LYP-D4_bonds_to_the_centre_Å": {"F": [1.908, 1.923, 1.925, 1.957], "H₂O": [1.989, 2.01]}, "ωB97M-V_chemical_potential_less_that_with_no_outer_waters_kJ_per_mol": -33.3}], "the_first_cluster's_B3LYP-D4_atoms_Å": "Ru 0.000 0.000 0.000; F 1.563 0.318 1.074; F -1.563 -0.330 -1.043; F -0.567 -1.386 1.259; F 0.950 -1.327 -1.021; O -1.009 1.345 1.101; O 0.598 1.362 -1.321; H -0.938 1.278 2.106; H -0.997 2.335 0.854; H 0.030 2.154 -1.572; H 1.602 1.561 -1.491; O -3.153 1.872 -1.793; H -3.480 2.287 -0.959; H -2.695 1.057 -1.510; O 4.260 0.810 0.449; H 4.343 1.646 0.959; H 3.402 0.449 0.737; O 1.706 2.412 2.875; H 0.938 2.149 3.424; H 1.686 1.755 2.151; O -1.138 3.867 0.584; H -0.941 3.956 -0.374; H -0.433 4.349 1.090; O 2.943 4.418 -0.453; H 2.010 4.546 -0.222; H 3.365 4.107 0.382; O 3.022 1.984 -1.722; H 3.554 1.496 -1.045; H 3.012 2.911 -1.371; O 0.768 4.904 2.181; H 1.479 5.468 1.842; H 1.196 4.040 2.401; O -0.935 3.344 -2.073; H -1.810 2.864 -2.112; H -0.766 3.713 -2.952; O -0.683 1.251 3.708; H -1.434 1.501 4.268; H -0.472 0.302 3.920; O 4.127 3.287 1.807; H 4.824 3.714 2.329; H 3.399 3.097 2.434; O 0.051 -1.330 3.876; H -0.517 -1.951 4.356; H -0.156 -1.472 2.925; O -3.865 3.279 0.497; H -4.105 2.727 1.256; H -2.949 3.582 0.683"}], "notes_on_the_results": {"doubts": ["[RuOF₄(H₂O)]: In a cluster with outer waters: Its ⟨S²⟩ is 2.21 in ωB97M-V, against a pure state's 2."]}, "run_times": ["a search by a learned potential (OrbMol-v2, with a cheap continuum), with single points and forces by B3LYP-D4 in C-PCM water in PySCF, 4 runs (12 to 14 atoms): 129 to 693 s each on 8 vCPUs (AMD EPYC, Intel Xeon).", "relaxation of the likeliest forms by B3LYP-D4 in C-PCM water, in PySCF, 3 runs (9 to 14 atoms): 364 to 619 s each on 8 vCPUs (AMD EPYC, Intel Xeon).", "relaxation of the likeliest forms by B3LYP-D4 in C-PCM water, in PySCF, 2 runs (3 to 9 atoms): 17 to 330 s each on 4 vCPUs (AMD EPYC).", "a search by a learned potential (OrbMol-v2, with a cheap continuum), with single points by B3LYP-D4 in C-PCM water in PySCF (3 atoms): 18 s on 8 vCPUs (AMD EPYC).", "vibrations by B3LYP-D4 in C-PCM water, in PySCF, 5 runs (2 to 9 atoms): 5 to 265 s each on 4 vCPUs (AMD EPYC).", "def2-TZVPD single points in PySCF, in four functionals in SMD water, and in ωB97M-V also in C-PCM and a vacuum, 13 runs (2 to 14 atoms): 5 to 379 s each on 4 vCPUs (AMD EPYC, Intel Xeon).", "a search of outer waters by a learned potential (OrbMol-v2, with a cheap continuum), 3 runs (45 to 47 atoms): 670 to 924 s each on 32 vCPUs (AMD EPYC).", "relaxation with outer waters by B3LYP-D4 in C-PCM water, in PySCF, 5 runs (45 to 47 atoms): 1,394 to 3,479 s each on 16 vCPUs (AMD EPYC).", "a search of outer waters by a learned potential (OrbMol-v2, with a cheap continuum), with a closed-shell stand-in for the centre, 2 runs (45 atoms): 1,068 to 1,104 s each on 32 vCPUs (AMD EPYC).", "def2-TZVPD single points in PySCF, in three functionals in SMD water, 3 runs (45 to 47 atoms): 1,104 to 1,507 s each on 16 vCPUs (AMD EPYC).", "vibrations with outer waters by B3LYP-D4 in C-PCM water, in PySCF, 4 runs (45 to 47 atoms): 1,869 to 2,436 s each on 32 vCPUs (AMD EPYC, Intel Xeon).", "vibrations by B3LYP-D4 in C-PCM water, in PySCF (11 atoms): 109 s on 16 vCPUs (AMD EPYC).", "relaxation by B3LYP-D4 in C-PCM water, in PySCF (2 atoms): 17 s on 4 vCPUs (AMD EPYC)."]}